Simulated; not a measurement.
{"formula": "La2In8Sn", "space_group": "P4/mmm", "property": "plasma frequency and Fermi velocity", "method": {"name": "r²SCAN", "program": "The DFT code and BoltzTraP2 26.3.1", "known_error": "In our tests on 28 metals, its plasma frequencies missed the measured ones by 13% in the median and were mostly too high, most of all in the magnets Fe and FeSn, at 1.7 and 2.6 times the measured."}, "notes": ["BoltzTraP2 interpolated the bands from 2940 irreducible k-points. The sums over the Fermi surface are at 300 K, without spin–orbit coupling. The plasma frequency is Drude's, unscreened. All electrons are taken to have one mean free path λ, which isn't calculated. Correlations that make electrons heavier are left out."], "structure": {"cell": {"a": 4.692, "c": 14.05}, "sites": [["La", "2g", 0, 0, 0.3267], ["In", "2e", 0, 0.5, 0.5], ["In", "2h", 0.5, 0.5, 0.3331], ["In", "4i", 0, 0.5, 0.1498], ["Sn", "1a", 0, 0, 0]], "relaxed_in": "r²SCAN", "starting_structure": "a calculated one from the Alexandria database"}, "values": {"plasma_frequency_eV": 4.32, "rms_fermi_velocity_1e5_m_per_s": 6.32, "resistivity_times_mean_free_path_1e-16_ohm_m2": 18.3, "lowest_plasma_frequency_eV": 4.31, "highest_plasma_frequency_eV": 4.33, "resistivity_times_mean_free_path_along_best_axis_1e-16_ohm_m2": 17.5, "resistivity_times_mean_free_path_along_worst_axis_1e-16_ohm_m2": 18.7}, "ground_state": {"method": "r²SCAN", "program": "dft", "energy_above_hull_meV_per_atom": 83, "magnetic_order": "none"}, "notes_on_the_results": {"notes": ["The plasma frequency is 4.33 eV in the ab plane and 4.31 along c, with a root mean square of 4.32. On their own k-mesh, these sums have 0.50 states per eV and atom at the Fermi level.", "The resistivity times λ is 18.7 × 10⁻¹⁶ Ω m² in the ab plane and 17.5 along c, with a harmonic mean of 18.3."]}, "run_times": {"this_property": ["r²SCAN single point with band energies (11 atoms, 144 k-points, bands at 40 k-points): 37 s on 4 vCPUs (Intel Xeon).", "r²SCAN single point with band energies, 11 runs (11 atoms, 144 k-points): from 6 s (bands at 84 k-points) to 92 s (bands at 320 k-points) on 16 vCPUs, summing to 5.6 min.", "BoltzTraP2, band interpolation and Boltzmann transport, 6 runs (11 atoms, 7 bands): from 5 s (40 irreducible k-points) to 98 s (2,940 irreducible k-points) on 4 vCPUs (AMD EPYC), summing to 2.4 min.", "Together these used 1.7 vCPU-hours."]}}